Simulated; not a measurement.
{"series": "on α-cristobalite SiO₂(101) with 4.9 single silanols per nm²: first M(MeCp)₂Me(OMe) binds at O–H and loses Me as CH₄; and in this step O₃ adds across a C–C bond of the grafted group's MeCp", "what_changes": "the central atom M", "about": "These values are gathered from the members' own records, and the series may have further members that aren't given here. A pair of members is compared in the methods that have both. The methods disagree on it if two put it in opposite orders, each by more than any stated margin, and it's otherwise too close to tell if one is within that margin. Signs are counted likewise. A percentage is null where the mean size is within the margin. Agreement between methods doesn't show that they're right.", "quantities": [{"quantity": "the barrier from the lowest earlier minimum on the surface to the saddle, in eV", "methods_and_checks": ["Plane-wave PAW DFT on slabs in the DFT code, with no zero-point terms. A learned potential proposed the structures, r²SCAN+rVV10 converged them, and any other method is a single point on those. This sort of step hasn't been checked against measurements. Where 17 of our saddles' energies from the gas were set against experiments, mostly for small molecules on silicon and metals, r²SCAN+rVV10 was off by 0.38 eV on average (70% of their mean size), and too low in 16. On the same structures the error was 0.30 eV (55%) in rev-vdW-DF2, 0.28 eV (51%) in RPBE. RPBE has no dispersion term, so can put a state that dispersion binds, as it does a large adsorbed molecule, far too high. The methods' agreement is therefore also counted without it. A value “on a cluster” is a hybrid's on the slab, corrected to the named method on a cluster that is cut from it, and so isn't independent of that hybrid's."], "members": [{"member": "Hf", "note": "Its own record lists a doubt.", "r²SCAN+rVV10": 0.1, "HSE06-D3(BJ)": 0.09, "rev-vdW-DF2": 0.11, "RPBE": 0.24, "ωB97M-V on a cluster": -0.09}, {"member": "Zr", "note": "Its own record lists a doubt.", "r²SCAN+rVV10": 0.08, "HSE06-D3(BJ)": 0.08, "rev-vdW-DF2": 0.1, "RPBE": 0.24, "ωB97M-V on a cluster": -0.08}], "agreement": {"margin": 0.03, "all methods but RPBE and ωB97M-V on a cluster": {"on_each_member's_sign": {"agree": 2, "disagree": 0}, "on_each_pair's_order": {"agree": 0, "disagree": 0, "too_close_to_tell": 1}}, "all methods": {"on_each_member's_sign": {"agree": 0, "disagree": 2}, "on_each_pair's_order": {"agree": 0, "disagree": 0, "too_close_to_tell": 1}}, "HSE06-D3(BJ) against r²SCAN+rVV10": {"on_each_member's_sign": {"agree": 2, "disagree": 0}, "on_each_pair's_order": {"agree": 0, "disagree": 0, "too_close_to_tell": 1}, "mean_difference": -0.005, "mean_absolute_difference_as_percent_of_the_mean_size": 5.6, "mean_absolute_difference_in_changes_between_members_as_percent_of_their_mean_size": null}, "rev-vdW-DF2 against r²SCAN+rVV10": {"on_each_member's_sign": {"agree": 2, "disagree": 0}, "on_each_pair's_order": {"agree": 0, "disagree": 0, "too_close_to_tell": 1}, "mean_difference": 0.015, "mean_absolute_difference_as_percent_of_the_mean_size": 16.7, "mean_absolute_difference_in_changes_between_members_as_percent_of_their_mean_size": null}, "RPBE against r²SCAN+rVV10": {"on_each_member's_sign": {"agree": 2, "disagree": 0}, "on_each_pair's_order": {"agree": 0, "disagree": 0, "too_close_to_tell": 1}, "mean_difference": 0.15, "mean_absolute_difference_as_percent_of_the_mean_size": 166.7, "mean_absolute_difference_in_changes_between_members_as_percent_of_their_mean_size": null}, "ωB97M-V on a cluster against r²SCAN+rVV10": {"on_each_member's_sign": {"agree": 0, "disagree": 2}, "on_each_pair's_order": {"agree": 0, "disagree": 0, "too_close_to_tell": 1}, "mean_difference": -0.175, "mean_absolute_difference_as_percent_of_the_mean_size": 194.4, "mean_absolute_difference_in_changes_between_members_as_percent_of_their_mean_size": null}}}, {"quantity": "the largest rise on the whole way from the reactants to the products, any desorption included, in eV", "methods_and_checks": ["Plane-wave PAW DFT on slabs in the DFT code, with no zero-point terms. A learned potential proposed the structures, r²SCAN+rVV10 converged them, and any other method is a single point on those. This sort of step hasn't been checked against measurements. Where 17 of our saddles' energies from the gas were set against experiments, mostly for small molecules on silicon and metals, r²SCAN+rVV10 was off by 0.38 eV on average (70% of their mean size), and too low in 16. On the same structures the error was 0.30 eV (55%) in rev-vdW-DF2, 0.28 eV (51%) in RPBE. RPBE has no dispersion term, so can put a state that dispersion binds, as it does a large adsorbed molecule, far too high. The methods' agreement is therefore also counted without it. A value “on a cluster” is a hybrid's on the slab, corrected to the named method on a cluster that is cut from it, and so isn't independent of that hybrid's."], "members": [{"member": "Hf", "note": "Its own record lists a doubt.", "r²SCAN+rVV10": 0.1, "HSE06-D3(BJ)": 0.09, "rev-vdW-DF2": 0.11, "RPBE": 0.24, "ωB97M-V on a cluster": 0.0}, {"member": "Zr", "note": "Its own record lists a doubt.", "r²SCAN+rVV10": 0.08, "HSE06-D3(BJ)": 0.08, "rev-vdW-DF2": 0.1, "RPBE": 0.24, "ωB97M-V on a cluster": 0.0}], "agreement": {"margin": 0.03, "all methods but RPBE and ωB97M-V on a cluster": {"on_each_member's_sign": {"agree": 2, "disagree": 0}, "on_each_pair's_order": {"agree": 0, "disagree": 0, "too_close_to_tell": 1}}, "all methods": {"on_each_member's_sign": {"agree": 0, "disagree": 0, "too_close_to_tell": 2}, "on_each_pair's_order": {"agree": 0, "disagree": 0, "too_close_to_tell": 1}}, "HSE06-D3(BJ) against r²SCAN+rVV10": {"on_each_member's_sign": {"agree": 2, "disagree": 0}, "on_each_pair's_order": {"agree": 0, "disagree": 0, "too_close_to_tell": 1}, "mean_difference": -0.005, "mean_absolute_difference_as_percent_of_the_mean_size": 5.6, "mean_absolute_difference_in_changes_between_members_as_percent_of_their_mean_size": null}, "rev-vdW-DF2 against r²SCAN+rVV10": {"on_each_member's_sign": {"agree": 2, "disagree": 0}, "on_each_pair's_order": {"agree": 0, "disagree": 0, "too_close_to_tell": 1}, "mean_difference": 0.015, "mean_absolute_difference_as_percent_of_the_mean_size": 16.7, "mean_absolute_difference_in_changes_between_members_as_percent_of_their_mean_size": null}, "RPBE against r²SCAN+rVV10": {"on_each_member's_sign": {"agree": 2, "disagree": 0}, "on_each_pair's_order": {"agree": 0, "disagree": 0, "too_close_to_tell": 1}, "mean_difference": 0.15, "mean_absolute_difference_as_percent_of_the_mean_size": 166.7, "mean_absolute_difference_in_changes_between_members_as_percent_of_their_mean_size": null}, "ωB97M-V on a cluster against r²SCAN+rVV10": {"on_each_member's_sign": {"agree": 0, "disagree": 0, "too_close_to_tell": 2}, "on_each_pair's_order": {"agree": 0, "disagree": 0, "too_close_to_tell": 1}, "mean_difference": -0.09, "mean_absolute_difference_as_percent_of_the_mean_size": 100.0, "mean_absolute_difference_in_changes_between_members_as_percent_of_their_mean_size": null}}}, {"quantity": "the saddle's energy from the gas, in eV", "methods_and_checks": ["Plane-wave PAW DFT on slabs in the DFT code, with no zero-point terms. A learned potential proposed the structures, r²SCAN+rVV10 converged them, and any other method is a single point on those. This sort of step hasn't been checked against measurements. Where 17 of our saddles' energies from the gas were set against experiments, mostly for small molecules on silicon and metals, r²SCAN+rVV10 was off by 0.38 eV on average (70% of their mean size), and too low in 16. On the same structures the error was 0.30 eV (55%) in rev-vdW-DF2, 0.28 eV (51%) in RPBE. RPBE has no dispersion term, so can put a state that dispersion binds, as it does a large adsorbed molecule, far too high. The methods' agreement is therefore also counted without it. A value “on a cluster” is a hybrid's on the slab, corrected to the named method on a cluster that is cut from it, and so isn't independent of that hybrid's."], "members": [{"member": "Hf", "note": "Its own record lists a doubt.", "r²SCAN+rVV10": -0.62, "HSE06-D3(BJ)": -0.17, "rev-vdW-DF2": -0.58, "RPBE": 0.02}, {"member": "Zr", "note": "Its own record lists a doubt.", "r²SCAN+rVV10": -0.6, "HSE06-D3(BJ)": -0.16, "rev-vdW-DF2": -0.55, "RPBE": 0.04}], "agreement": {"margin": 0.03, "all methods but RPBE": {"on_each_member's_sign": {"agree": 2, "disagree": 0}, "on_each_pair's_order": {"agree": 0, "disagree": 0, "too_close_to_tell": 1}}, "all methods": {"on_each_member's_sign": {"agree": 0, "disagree": 1, "too_close_to_tell": 1}, "on_each_pair's_order": {"agree": 0, "disagree": 0, "too_close_to_tell": 1}}, "HSE06-D3(BJ) against r²SCAN+rVV10": {"on_each_member's_sign": {"agree": 2, "disagree": 0}, "on_each_pair's_order": {"agree": 0, "disagree": 0, "too_close_to_tell": 1}, "mean_difference": 0.445, "mean_absolute_difference_as_percent_of_the_mean_size": 73.0, "mean_absolute_difference_in_changes_between_members_as_percent_of_their_mean_size": null}, "rev-vdW-DF2 against r²SCAN+rVV10": {"on_each_member's_sign": {"agree": 2, "disagree": 0}, "on_each_pair's_order": {"agree": 0, "disagree": 0, "too_close_to_tell": 1}, "mean_difference": 0.045, "mean_absolute_difference_as_percent_of_the_mean_size": 7.4, "mean_absolute_difference_in_changes_between_members_as_percent_of_their_mean_size": null}, "RPBE against r²SCAN+rVV10": {"on_each_member's_sign": {"agree": 0, "disagree": 1, "too_close_to_tell": 1}, "on_each_pair's_order": {"agree": 0, "disagree": 0, "too_close_to_tell": 1}, "mean_difference": 0.64, "mean_absolute_difference_as_percent_of_the_mean_size": 104.9, "mean_absolute_difference_in_changes_between_members_as_percent_of_their_mean_size": null}}}, {"quantity": "the reaction energy, in eV", "methods_and_checks": ["Plane-wave PAW DFT on slabs in the DFT code, with no zero-point terms. A learned potential proposed the structures, r²SCAN+rVV10 converged them, and any other method is a single point on those. This sort of step hasn't been checked against measurements. Where 17 of our saddles' energies from the gas were set against experiments, mostly for small molecules on silicon and metals, r²SCAN+rVV10 was off by 0.38 eV on average (70% of their mean size), and too low in 16. On the same structures the error was 0.30 eV (55%) in rev-vdW-DF2, 0.28 eV (51%) in RPBE. RPBE has no dispersion term, so can put a state that dispersion binds, as it does a large adsorbed molecule, far too high. The methods' agreement is therefore also counted without it. A value “on a cluster” is a hybrid's on the slab, corrected to the named method on a cluster that is cut from it, and so isn't independent of that hybrid's."], "members": [{"member": "Hf", "note": "Its own record lists a doubt.", "r²SCAN+rVV10": -1.47, "HSE06-D3(BJ)": -1.45, "rev-vdW-DF2": -1.23, "RPBE": -0.49}, {"member": "Zr", "note": "Its own record lists a doubt.", "r²SCAN+rVV10": -1.13, "HSE06-D3(BJ)": -1.24, "rev-vdW-DF2": -0.97, "RPBE": -0.72}], "agreement": {"margin": 0.03, "all methods but RPBE": {"on_each_member's_sign": {"agree": 2, "disagree": 0}, "on_each_pair's_order": {"agree": 1, "disagree": 0}}, "all methods": {"on_each_member's_sign": {"agree": 2, "disagree": 0}, "on_each_pair's_order": {"agree": 0, "disagree": 1}}, "HSE06-D3(BJ) against r²SCAN+rVV10": {"on_each_member's_sign": {"agree": 2, "disagree": 0}, "on_each_pair's_order": {"agree": 1, "disagree": 0}, "mean_difference": -0.045, "mean_absolute_difference_as_percent_of_the_mean_size": 5.0, "mean_absolute_difference_in_changes_between_members_as_percent_of_their_mean_size": 38.2}, "rev-vdW-DF2 against r²SCAN+rVV10": {"on_each_member's_sign": {"agree": 2, "disagree": 0}, "on_each_pair's_order": {"agree": 1, "disagree": 0}, "mean_difference": 0.2, "mean_absolute_difference_as_percent_of_the_mean_size": 15.4, "mean_absolute_difference_in_changes_between_members_as_percent_of_their_mean_size": 23.5}, "RPBE against r²SCAN+rVV10": {"on_each_member's_sign": {"agree": 2, "disagree": 0}, "on_each_pair's_order": {"agree": 0, "disagree": 1}, "mean_difference": 0.695, "mean_absolute_difference_as_percent_of_the_mean_size": 53.5, "mean_absolute_difference_in_changes_between_members_as_percent_of_their_mean_size": 167.6}}}]}